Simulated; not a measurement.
{"formula": "Rh2S3", "space_group": "R-3c", "property": "refractive index and optical absorption", "method": {"name": "r²SCAN by independent particles, moved to HSE06's gap, without excitons, local fields, phonons or spin–orbit coupling", "program": "dft", "known_error": "In our tests on 54 crystals with direct gaps over 1.2 eV, it missed the refractive index measured below the gap by 3% on average, while Abbe numbers were about a quarter too high, and absorption near the edge was often only half the measured."}, "notes": ["The onsets share the error of HSE06's gap. In our tests on 13 compounds of Ru, Rh or Os without moments, to which it gave under 2.3 eV, HSE06's gap was always wider than the measured one, by 0.35 eV on average."], "structure": {"cell": {"a": 5.98, "c": 15.823}, "sites": [["Rh", "12c", 0, 0, 0.1502], ["S", "18e", 0.3003, 0, 0.25]], "relaxed_in": "r²SCAN", "starting_structure": "a calculated one from the Materials Project"}, "values": {"refractive_index_at_long_wavelengths": 4.13, "electronic_permittivity": 17.0, "refractive_index_at_589_nm": 5.29, "refractive_index_at_589_nm_by_polarisation": {"across c": 5.09, "along c": 5.67}, "birefringence_at_long_wavelengths": 0.053, "birefringence_at_589_nm": 0.587, "abbe_number": null, "onset_of_direct_absorption_at_1_per_μm_eV": 1.44, "onset_above_band_gap_eV": 0.2, "onset_of_direct_absorption_at_10_per_μm_eV": 1.79, "direct_absorption_at_589_nm_per_μm": 43, "efficiency_of_an_ideal_solar_cell_0.5_μm_thick_by_direct_absorption_percent": 26.7}, "ground_state": {"method": "r²SCAN", "program": "dft", "energy_above_hull_meV_per_atom": 0, "magnetic_order": "none"}, "notes_on_the_results": {"notes": ["Every transition is moved up by 0.60 eV, which makes the least direct gap 1.43 eV, as in HSE06. The band gap in HSE06 is 1.25 eV, and without phonons nothing is absorbed between the two.", "The transition across r²SCAN's least direct gap, at Γ, is forbidden or nearly so: its Kane energy 2|p|²/m is under 0.01 eV. The first transition at that point whose mean Kane energy is 1 eV or more lies 0.52 eV higher.", "Some polarisation reaches 1 per μm at 1.43 eV, and at 1.57 eV all of them do, a spread of 0.14 eV. By axis, it is first reached at 1.43 eV across c and 1.57 eV along c.", "Up to 8 eV, the mean ε₂, smoothed, has peaks of 21 at 2.2 eV and 23 at 3.3 eV.", "Light of 589 nm lies above the direct gap, so the index there is the real part of a complex one, which we haven't tested and which can change fast with the wavelength. The mean index doesn't rise from 656 nm to 486, where it is 5.97 and 4.39, so it has no Abbe number.", "Sunlight (AM1.5G) offers 37.7 mA/cm² above the band gap of 1.25 eV, of which a film 500 nm thick on a mirror, with no reflection at its front, absorbs 30.7 by direct transitions. With only the radiative loss of a perfect absorber with that gap, a film's efficiency would be 26.7%.", "The remaining notes are on the crystal's structure and ground state.", "At its size, the gap in r²SCAN is typically 20 to 40% too narrow, by our tests, and can be under half the real one."]}, "run_times": {"this_property": ["HSE06 single point with band energies (10 atoms, 108 k-points, bands at 2 k-points): 28 s on 16 vCPUs (AMD EPYC).", "r²SCAN single point with independent-particle optics, 2 runs (10 atoms, 6×6×6 k-mesh): 13 s (1 k-point for the optics, 34 empty bands) and 7.8 min (54 empty bands) on 4 vCPUs (AMD EPYC).", "Together these used 39 vCPU-minutes."]}}